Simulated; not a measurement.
{"molecule": "Mn(OAc)", "what": "How (acetato)manganese ionises, takes up an electron and breaks into ions, in the gas", "formula": "C2H3MnO2", "ligands": {"OAc": "acetato"}, "about": "Each species is calculated as one molecule in vacuum, in its lowest form found. Molecules are chosen to fill series, and some have never been made.", "series": ["The ions of M(OAc), in the gas", "The ions of MnX, in the gas", "Ions by the loss of OAc from M(OAc), in the gas", "Ions by the loss of X from MnX, in the gas"], "method": {"program": "PySCF 2.15.1, with density fitting. Our own code converges most of its orbitals, by direct minimisation, moves the atoms, and does some of its sums in a faster order.", "structures": "Relaxed in ωB97X-D3(BJ) and def2-TZVP (def2-SVP on C and H past 12 atoms), with core potentials beyond Kr, and with diffuse s and p functions for an anion. Differences of its forces gave the harmonic vibrations. Hirshfeld's charges and spins rest on spherical, spin-restricted Hartree–Fock atoms in their ground configurations, with fractional fillings.", "search": "A neutral's shapes, conformers and spins were searched with the learned potential OrbMol-v2, and then with DFT. Each ion was relaxed in its likely spins, first in def2-SVP, from the neutral's structure, from forms that the potential proposed and, with up to 8 atoms, from stretched and bent ones. It's the lowest form that any start reached, even if its bonds changed. Other isomers weren't searched for, and may lie lower.", "energies": "Differences of single points on those structures, with all electrons and scalar relativity (X2C), in x2c-TZVPPall with diffuse s, p and d functions (on H, x2c-TZVPall with a diffuse s). Each electronic state is the lowest found in ωB97X-D3(BJ), and the other methods start from it. Open shells are unrestricted, and so is a singlet where that was found to lower it. The main method is ωB97M-V, whose VV10 term is added after convergence, and B2GP-PLYP is a double hybrid. Each species has the spin that is lowest in ωB97M-V, unless all three other functionals put another lower. PBE0, and r²SCAN more so, tend to spread a hole or an extra electron too widely, which makes such ions too stable. An anion counts only if it holds its electron, in ωB97M-V and at its own structure, since the energy of one that doesn't depends on the basis.", "CCSD(T)": "On BHandHLYP's determinant of the same state, in x2c-QZVPPall with diffuse s to f functions (on H, x2c-TZVPPall with diffuse s and p). The empty orbitals are cut to the natural ones with fillings over about 10⁻⁴, and MP2 adds the rest. The valence is correlated, with the outer core of groups 1 to 12 and the filled d shell of groups 13 and 14. It isn't extrapolated to a complete basis.", "shared_terms": "Every method's value includes the same spin–orbit shift, from two-component X2C with Boettger's screening, in a split-valence basis, with 30% exact and 70% non-collinear Slater exchange, whose spin part is scaled where a transition metal's spin would otherwise change. In tests that scaling itself lowered a state by up to 0.14 eV (2% of an ionisation energy), and which states had it isn't recorded. The shift can also miss much of a degenerate level's lowering, which matters most in small radicals of heavy metals. Adiabatic values and thresholds are for 0 K, with the same unscaled zero-point energies. Vertical ones have none. An affinity is positive where the anion lies below the neutral.", "neutrals_whose_search_was_refined_in_PBE0-D3(BJ)_in_dft": ["Mn(OAc)", "OAc"]}, "checks_against_measurements": ["On 24 measured vertical ionisation energies of transition metals' compounds (d⁰ and d¹⁰ halides and oxides, metallocenes and two carbonyls), ωB97M-V is off by a mean of 0.22 eV (2.3%), which passes the limit of 5% that was set beforehand, as do its trends. It had no case like this one, so this counts as unchecked.", "On 23 measured adiabatic ionisation energies of transition metals' compounds (small oxides, carbonyls, Cp compounds and three monofluorides), ωB97M-V is off by a mean of 0.22 eV (2.9%), which passes the limit of 5% that was set beforehand, as do its trends. It had no case like this one, so this counts as unchecked.", "On 36 measured adiabatic electron affinities of transition metals' compounds (mostly oxides and carbonyls, with only two halides), ωB97M-V is off by a mean of 0.20 eV (9.8%), which passes the limit of 12% that was set beforehand, as do its trends. It had no case like this one, so this counts as unchecked.", "On 14 measured vertical detachment energies (two thirds of them of metal halides' closed-shell anions), ωB97M-V is off by a mean of 0.13 eV (2.7%), but that is too few to judge. It gave no value for 1 more. Its mean signed error is -2.0%, and its largest is 0.22 eV. Its differences between related molecules are 17% off, and 5 of the 5 that are clearly not zero have the right sign. The other methods' mean errors are PBE0-D3(BJ) 11.1% on 14, r²SCAN-D4 15.0% on 14, B2GP-PLYP-D3(BJ) 5.4% on 14, CCSD(T) 1.2% on 14.", "On 16 measured thresholds of dissociative ionisation (of halomethanes, three hydrides and three carbonyls), ωB97M-V is off by a mean of 0.25 eV (2.1%), which passes the limit of 3% that was set beforehand, as do its trends. It had no case like this one, so this counts as unchecked.", "Vertical affinities and the other thresholds have no check of their own."], "check_of_the_search": "120 of these molecules, of up to 25 atoms, were drawn at random and calculated again from other starts, with twice the search. Of 63 main-group ones, 59 kept their ionisation energies and adiabatic affinity within 0.05 eV (about 0.5% of an ionisation energy), and in 1 a value changed by over 0.2 eV or only one search found the ion. Of 57 with a transition metal, 54 kept their ionisation energies and adiabatic affinity within 0.05 eV (about 0.5% of an ionisation energy), and in none a value changed by over 0.2 eV or only one search found the ion.", "check_in_a_second_code": "Psi4 1.11 repeated ωB97M-V's single points for 56 small molecules drawn at random, from its own first guess and with no search for the electronic state. Of 99 adiabatic ionisation energies and affinities, 88 agree within 0.02 eV (about 0.2% of an ionisation energy, or 1% of an affinity), and 9 differ by over 0.1 eV. In 8 of those Psi4's total energies are the higher, as they would be if it stopped in a higher state. The median difference is 0.3 meV. ", "ionisation": {"vertical_ionisation_energy": {"eV": {"ωB97M-V": 7.18, "PBE0-D3(BJ)": 7.3, "r²SCAN-D4": 7.38, "B2GP-PLYP-D3(BJ)": 7.24, "CCSD(T)": 7.34}, "agreement": "They agree on its sign, and span 0.20 eV (3% of ωB97M-V's).", "of_which_eV": {"spin–orbit": 0.0}}, "adiabatic_ionisation_energy": {"eV": {"ωB97M-V": 6.94, "PBE0-D3(BJ)": 7.05, "r²SCAN-D4": 7.12, "B2GP-PLYP-D3(BJ)": 7.03, "CCSD(T)": 7.06}, "agreement": "They agree on its sign, and span 0.18 eV (3% of ωB97M-V's).", "of_which_eV": {"zero-point": 0.01, "spin–orbit": 0.0}}, "the_ion's_relaxation_from_the_neutral's_structure_in_ωB97M-V_eV": -0.25, "the_orbital_that_is_emptied_in_ωB97M-V": {"percent_on": {"Mn 4s": 76, "O 2p": 9, "beyond the free atoms' filled and partly filled shells": 12}, "rms_radius_Å": 1.8, "without_that_electron_it_is_a": "sextet"}}, "attachment": {"vertical_electron_affinity": {"eV": {"ωB97M-V": 0.8, "PBE0-D3(BJ)": 0.55, "r²SCAN-D4": 0.55, "B2GP-PLYP-D3(BJ)": 0.64, "CCSD(T)": 0.75}, "agreement": "They agree on its sign, and span 0.25 eV (31% of ωB97M-V's).", "of_which_eV": {"spin–orbit": 0.0}}, "adiabatic_electron_affinity": {"eV": {"ωB97M-V": 0.9, "PBE0-D3(BJ)": 0.64, "r²SCAN-D4": 0.52, "B2GP-PLYP-D3(BJ)": 0.8, "CCSD(T)": 0.78}, "agreement": "They agree on its sign, and span 0.38 eV (42% of ωB97M-V's).", "of_which_eV": {"zero-point": 0.01, "spin–orbit": 0.0}}, "anion's_vertical_detachment_energy": {"eV": {"ωB97M-V": 1.32, "PBE0-D3(BJ)": 1.02, "r²SCAN-D4": 0.95, "B2GP-PLYP-D3(BJ)": 1.15, "CCSD(T)": 1.24}, "agreement": "They agree on its sign, and span 0.37 eV (28% of ωB97M-V's).", "of_which_eV": {"spin–orbit": 0.0}}, "the_ion's_relaxation_from_the_neutral's_structure_in_ωB97M-V_eV": -0.09, "the_extra_electron's_orbital_in_the_relaxed_anion_in_ωB97M-V": {"percent_on": {"Mn 4s": 79, "Mn 3d": 5, "O 2p": 4, "beyond the free atoms' filled and partly filled shells": 11}, "rms_radius_Å": 2.3, "without_that_electron_it_is_a": "septet"}}, "breaking": {"a_threshold_is": "The least energy that an electron has to bring, for two parts at rest in their lowest forms. An ion can appear later than that, since no barrier or rate of breaking is calculated, and attachment happens only at the molecule's resonances, which aren't calculated either. A negative threshold means that the step gives out energy. To break a bond into neutrals or an ion pair, an electron usually has to excite the molecule first, which can take several eV more than the energy given. Only the breaks that are listed were calculated, and another, such as one within a ligand or the loss of H2 or HX, may need less.", "breaks": [{"parts": [{"species": "Mn", "name": "manganese atom", "spins": {"Mn": "sextet", "Mn⁺": "septet"}, "in_ωB97M-V_eV": {"adiabatic ionisation energy": 7.56}, "notes": ["The lowest form found of Mn⁻ doesn't hold its electron in ωB97M-V."]}, {"species": "OAc", "name": "the neutral radical of the acetato ligand", "spins": {"OAc": "doublet", "OAc⁺": "singlet", "OAc⁻": "singlet"}, "in_ωB97M-V_eV": {"adiabatic ionisation energy, to OAc⁺ (rearranged)": 7.61, "adiabatic electron affinity": 3.23}, "notes": ["OAc⁺ has 1 stretched or broken C–C bond (2.47 Å) and 1 new C–O contact at a bonding distance (1.56 Å).", "In the search's def2-SVP, the lowest form with the neutral's bonds is a triplet 3.3 eV higher, which may not be a minimum."]}], "thresholds": [{"bond dissociation energy at 0 K": "Mn(OAc) → Mn + OAc", "eV": {"ωB97M-V": 3.56, "PBE0-D3(BJ)": 3.76, "r²SCAN-D4": 3.92, "B2GP-PLYP-D3(BJ)": 3.63, "CCSD(T)": 3.83}, "agreement": "They agree on its sign, and span 0.36 eV (10% of ωB97M-V's).", "of_which_eV": {"zero-point": -0.1, "spin–orbit": 0.0}}, {"dissociative ionisation": "e⁻ + Mn(OAc) → Mn⁺ + OAc + 2 e⁻", "eV": {"ωB97M-V": 11.13, "PBE0-D3(BJ)": 10.89, "r²SCAN-D4": 10.88, "B2GP-PLYP-D3(BJ)": 10.99, "CCSD(T)": 11.23}, "agreement": "They agree on its sign, and span 0.35 eV (3% of ωB97M-V's).", "of_which_eV": {"zero-point": -0.1, "spin–orbit": 0.0}, "dissociation_energy_of_Mn(OAc)⁺_into_these_in_ωB97M-V_eV": 4.19}, {"dissociative ionisation": "e⁻ + Mn(OAc) → Mn + OAc⁺ (rearranged) + 2 e⁻", "eV": {"ωB97M-V": 11.17, "PBE0-D3(BJ)": 11.64, "r²SCAN-D4": 11.94, "B2GP-PLYP-D3(BJ)": 11.25, "CCSD(T)": 11.48}, "agreement": "They agree on its sign, and span 0.77 eV (7% of ωB97M-V's).", "of_which_eV": {"zero-point": -0.01, "spin–orbit": 0.0}, "dissociation_energy_of_Mn(OAc)⁺_into_these_in_ωB97M-V_eV": 4.23}, {"dissociative attachment": "e⁻ + Mn(OAc) → Mn + OAc⁻", "eV": {"ωB97M-V": 0.33, "PBE0-D3(BJ)": 0.75, "r²SCAN-D4": 1.05, "B2GP-PLYP-D3(BJ)": 0.47, "CCSD(T)": 0.58}, "agreement": "They agree on its sign, and span 0.72 eV (218% of ωB97M-V's).", "of_which_eV": {"zero-point": -0.07, "spin–orbit": 0.0}, "dissociation_energy_of_Mn(OAc)⁻_into_these_in_ωB97M-V_eV": 1.24}, {"ion pair": "e⁻ + Mn(OAc) → Mn⁺ + OAc⁻ + e⁻", "eV": {"ωB97M-V": 7.9, "PBE0-D3(BJ)": 7.87, "r²SCAN-D4": 8.01, "B2GP-PLYP-D3(BJ)": 7.83, "CCSD(T)": 7.98}, "agreement": "They agree on its sign, and span 0.18 eV (2% of ωB97M-V's).", "of_which_eV": {"zero-point": -0.07, "spin–orbit": 0.0}}]}], "notes": ["In ωB97M-V the lowest dissociative ionisation here is e⁻ + Mn(OAc) → Mn⁺ + OAc + 2 e⁻, at 11.13 eV. It's the lowest in the other methods too."]}, "structures": [{"species": "Mn(OAc)", "spin": "septet", "⟨S²⟩_in_ωB97M-V": 12.0, "spins_relaxed": ["quintet", "septet"], "electronic_energies_of_other_low_spins_over_this_one_eV": {"quintet": {"ωB97M-V": 0.35, "PBE0-D3(BJ)": 0.74, "r²SCAN-D4": 0.85, "B2GP-PLYP-D3(BJ)": 0.59, "note": "This is a mixture of spins (⟨S²⟩ is 6.85 in ωB97M-V), so the pure quintet's gap may differ much."}}, "in_ωB97X-D3(BJ)": {"parts": [{"part": "Mn", "count": 1, "Hirshfeld_charge_e": 0.33, "Hirshfeld_spin": 5.79}, {"part": "OAc", "count": 1, "distances_Å": {"Mn–O": [2.131, 2.132]}, "Hirshfeld_charge_e": -0.33, "Hirshfeld_spin": 0.21}], "angles_degrees": {"O–Mn–O": [62]}, "zero_point_energy_eV": 1.391, "harmonic_wavenumbers_cm⁻¹": "34 114 213 332 461 624 705 968 1034 1082 1389 1462 1480 1530 1576 3085 3160 3194", "atoms_Å": "Mn 0.000 0.000 0.000; O 1.354 1.636 -0.184; C 0.564 2.176 -1.019; C 0.917 3.487 -1.659; O -0.519 1.586 -1.324; H 1.592 4.053 -1.019; H 0.014 4.054 -1.880; H 1.428 3.276 -2.603"}}, {"species": "Mn(OAc)⁺", "spin": "sextet", "⟨S²⟩_in_ωB97M-V": 8.75, "spins_relaxed": ["doublet", "quartet", "sextet", "octet"], "starts_relaxed": {"by the learned potential": 36, "by DFT": 6}, "in_ωB97X-D3(BJ)": {"parts": [{"part": "Mn", "count": 1, "Hirshfeld_charge_e": 1.04, "Hirshfeld_spin": 4.76}, {"part": "OAc", "count": 1, "distances_Å": {"Mn–O": [1.983, 1.984]}, "Hirshfeld_charge_e": -0.04, "Hirshfeld_spin": 0.24}], "angles_degrees": {"O–Mn–O": [67]}, "zero_point_energy_eV": 1.402, "harmonic_wavenumbers_cm⁻¹": "55 150 290 408 496 624 748 969 1031 1078 1398 1422 1465 1497 1527 3084 3165 3211", "atoms_Å": "Mn 0.000 0.000 0.000; O 1.946 -0.229 0.314; C 1.678 -0.532 1.534; C 2.744 -0.846 2.516; O 0.435 -0.524 1.862; H 2.372 -1.552 3.257; H 3.002 0.085 3.030; H 3.629 -1.219 2.005"}}, {"species": "Mn(OAc)⁻", "spin": "sextet", "⟨S²⟩_in_ωB97M-V": 8.77, "spins_relaxed": ["doublet", "quartet", "sextet", "octet"], "starts_relaxed": {"by the learned potential": 46, "by DFT": 9}, "in_ωB97X-D3(BJ)": {"parts": [{"part": "Mn", "count": 1, "Hirshfeld_charge_e": -0.38, "Hirshfeld_spin": 4.93}, {"part": "OAc", "count": 1, "distances_Å": {"Mn–O": [2.405, 2.42]}, "Hirshfeld_charge_e": -0.62, "Hirshfeld_spin": 0.07}], "angles_degrees": {"O–Mn–O": [55]}, "zero_point_energy_eV": 1.376, "harmonic_wavenumbers_cm⁻¹": "21 75 88 407 445 622 710 944 1023 1068 1364 1467 1478 1492 1630 3066 3138 3162", "atoms_Å": "Mn 0.000 0.000 0.000; O 2.276 -0.089 0.771; C 1.906 -0.529 1.893; C 2.984 -0.848 2.923; O 0.702 -0.734 2.196; H 3.463 -1.791 2.642; H 2.551 -0.951 3.918; H 3.750 -0.070 2.914"}}], "run_times": ["ωB97X-D3(BJ) relaxations of a neutral species, with its vibrations, and its single points in four functionals and with spin–orbit coupling, and its ions at that structure, its Hartree–Fock orbitals and its dipole in small fields, in PySCF, 3 runs (1 to 8 atoms): 144 to 1,136 s each on 4 vCPUs (AMD EPYC).", "CCSD(T) in a quadruple-zeta basis, in PySCF, 6 runs (8 atoms): 524 to 1,564 s each on 16 vCPUs (AMD EPYC, Intel Xeon).", "search over the ions' shapes, conformers and spins, with the learned potential OrbMol-v2, 2 runs (7 to 8 atoms): 53 to 61 s each on 4 vCPUs (AMD EPYC).", "ωB97X-D3(BJ) relaxations of a cation, with its vibrations, and its single points in four functionals and with spin–orbit coupling, in PySCF, 3 runs (1 to 8 atoms): 63 to 871 s each on 4 vCPUs (AMD EPYC).", "ωB97X-D3(BJ) relaxations of an anion, with its vibrations, and its single points in four functionals and with spin–orbit coupling, in PySCF, 2 runs (7 to 8 atoms): 265 to 1,380 s each on 4 vCPUs (AMD EPYC).", "CCSD(T) in a quadruple-zeta basis, in PySCF, 2 runs (1 atoms): 14 to 21 s each on 4 vCPUs (AMD EPYC).", "ωB97X-D3(BJ) relaxations of an anion, in PySCF (1 atoms): 44 s on 4 vCPUs (AMD EPYC).", "CCSD(T) in a quadruple-zeta basis, in PySCF, 3 runs (7 atoms): 28 to 250 s each on 8 vCPUs (AMD EPYC)."]}